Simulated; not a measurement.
{"formula": "Mg6CuSi", "space_group": "Amm2", "property": "orbital make-up of the electronic states", "method": {"name": "r²SCAN, with Löwdin's projections of the states", "program": "our DFT code", "known_error": "In our tests on 61 crystals, our DFT code and VASP agreed within 0.05 eV on a centre and 1 point on a share nine times in ten, but another choice of orbitals often changes a share by 10 to 60% of itself, and typically moves a centre by 0.1 eV, or by 0.3 for an early metal's d and 0.7 for a metal's p."}, "notes": ["Our DFT code projects the states on free atoms' orbitals, made orthogonal by Löwdin's method, and our own script averages over energy, so counts and shares are approximate.", "A shell's centre is the mean energy of the middle 80% of its filled states, over all its element's atoms, and its marks are the means around their 10% and 90% points. Its count includes its share of the bonds, so a formally empty shell has one too.", "Energies are from the Fermi level, and states are counted down to −12 eV, or −17 for Si 3p. A shell may have gaps between its marks, so its centre is a mean and needn't be a level. Weight in a distant band can pull a mark far out, and the centre too.", "Densities of states are of both spins, and are converged to about 5%, except beside narrow peaks and in dips. Those at the Fermi level are averaged over about 0.1 eV, so beside a steep edge they take in its tail."], "caution": "Some of these results are doubtful; see the notes after them.", "structure": {"cell": {"a": 4.234, "b": 7.757, "c": 9.508}, "sites": [["Mg", "2a", 0, 0, 0], ["Mg", "2b", 0.5, 0, 0.2271], ["Mg", "4d", 0, 0.2081, 0.7303], ["Mg", "4e", 0.5, 0.1999, 0.4927], ["Cu", "2a", 0, 0, 0.4096], ["Si", "2b", 0.5, 0, 0.8036]], "relaxed_in": "r²SCAN", "starting_structure": "a calculated one from the Alexandria database"}, "values": {"filled_shells": {"Cu 3d": {"electrons_per_atom": 9.9, "centre_eV": -3.15, "lower_mark_eV": -3.5, "upper_mark_eV": -2.7}, "Si 3p": {"electrons_per_atom": 4.3, "centre_eV": -2.81, "lower_mark_eV": -5.1, "upper_mark_eV": -0.8}}, "states_at_the_fermi_level_per_eV_per_atom": 0.35, "mean_states_per_eV_per_atom_in_ranges_from_the_fermi_level": {"−1.5 to 0 eV": 0.34, "−0.3 to 0 eV": 0.36, "0 to 0.3 eV": 0.34, "0 to 1.5 eV": 0.35}, "shares_at_the_fermi_level_percent": {"Si 3p": 16, "Cu 3d": 2, "the rest": 82}, "states_at_the_fermi_level_per_eV_per_atom_of_its_element": {"Cu 3d": 0.051, "Si 3p": 0.45}}, "ground_state": {"method": "r²SCAN", "program": "our DFT code", "energy_above_hull_meV_per_atom": 124, "magnetic_order": "none"}, "notes_on_the_results": {"notes": ["Within 1.5 eV of the Fermi level the density of states, per eV and atom and averaged over about 0.1 eV, is highest (0.42) at the lower end of that range. Within 1.5 eV of the Fermi level it is lowest (0.29) at −0.65 eV.", "The rest of the states lies in shells that aren't named, such as most elements' outer s, or in no orbital, as between the atoms. At the Fermi level it is so large that the named shells are a poor description. Most metals' empty p shells aren't projected on, so their neighbours' counts and shares take in part of that weight."]}, "run_times": {"this_property": ["Our DFT code, r²SCAN single point with density of states (8 atoms, 324 k-points, 1,936-point k-mesh for the density of states): 37 s on 16 vCPUs (Intel Xeon)."]}}